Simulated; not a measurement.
{"formula": "Na4PbO4", "space_group": "P-1", "property": "point defect", "of": {"defect": "Cl on O's site", "site": ["O", "2i", 0.0147, 0.685, 0.6225]}, "method": {"name": "r²SCAN supercell at one k-point, searched from several starting structures in PBEsol, corrected for its size, and set against HSE06's band edges", "program": "VASP 6.6.1, with our DFT code for the band edges and the permittivity, and pydefect 0.10.1 for the correction"}, "notes": ["Only the nearest neighbours are listed, so longer bonds may be left out.", "The remaining notes are on the crystal's structure and ground state.", "The gap in r²SCAN is typically 20 to 30% too narrow, by our tests."], "caution": "Some of these results are doubtful; see the notes after them.", "structure": {"cell": {"a": 5.931, "b": 5.936, "c": 8.965, "alpha": 70.93, "beta": 82.49, "gamma": 68.76}, "sites": [["Na", "2i", 0.2214, 0.1121, 0.2054], ["Na", "2i", 0.2357, 0.9808, 0.5677], ["Na", "2i", 0.2461, 0.564, 0.4086], ["Na", "2i", 0.2518, 0.7481, 0.9949], ["Pb", "2i", 0.225, 0.3389, 0.7709], ["O", "2i", 0.0107, 0.1155, 0.8041], ["O", "2i", 0.0147, 0.685, 0.6225], ["O", "2i", 0.3419, 0.348, 0.9734], ["O", "2i", 0.4915, 0.1996, 0.6146]], "relaxed_in": "r²SCAN", "starting_structure": "a calculated one from the Materials Project"}, "values": {"stable_charges": null, "transition_levels": null, "formation_energy_with_fermi_level_at_valence_band_top_eV": null, "formation_energy_with_fermi_level_in_mid_gap_eV": null}, "ground_state": {"method": "r²SCAN", "program": "our DFT code", "energy_above_hull_meV_per_atom": 22, "magnetic_order": "none"}, "notes_on_the_results": {"notes": ["Charges from +1 to −1 were calculated, in a supercell of 54 atoms whose images lie 9.8 Å apart. There, at one mean-value k-point, away from Γ, VASP relaxed 13 defect structures with PBEsol, and then, with r²SCAN, the best at each charge that the defect held. A relaxation stops, often at its first step in the second functional, once it is predicted to gain under 4 meV more in the first or 8 meV in the second, and that gain is counted. One that runs out of steps may have up to 50 meV left. The size correction (after Kumagai and Oba) uses a static permittivity of 6.7 to 8.5 by axis. Of three sites it is on the one that is lowest at a charge of +1, by 0.16 and 0.24 eV in PBEsol. Its other charges were started only there, and on another site its levels may differ. Of the four sites that O has, only three were calculated.", "The band edges are HSE06's, by our DFT code, 2.8 eV apart. Aligned by the mean electrostatic potential, HSE06's valence-band top lies 0.70 eV below r²SCAN's, and its conduction-band bottom 0.30 eV above r²SCAN's, whose gap is 1.82 eV with the supercell's settings. These values leave out spin–orbit coupling, which hardly changes the ground state's gap. Unless it is said below, a deep level stays put while those edges move, so its depth changes by that edge's shift.", "The defect's levels aren't settled, since at a charge of −1 the whole cell rearranged. Started from the same rearrangement, the perfect supercell gains nothing that matters in PBEsol, so the rearrangement is the defect's own, and reaches too far for this cell.", "The study goes on without counting those runs of the defect, so none of the numbers below is settled. As the Fermi level rises through the gap, the defect's charge goes from +1 to 0. (+1/0) lies 1.95 eV above the valence-band top and 0.87 eV below the conduction-band bottom: its electron traps itself on and around one O (one with 3 Na and 1 Pb neighbours). That comes from the closed shell's own orbital, counted from the band edge, which avoids the self-interaction that spreads such a carrier. This level moves with that edge, so HSE06's shift is no part of its depth. In our tests an electron that spreads this far over its neighbours came out up to 1 eV deeper than in HSE06, where that charge often wasn't stable. A missing state could only deepen the donor level.", "At a charge of +1, it has 5 Na at 2.58 to 2.70 Å and 1 Pb at 2.86 Å, where O had 1 Pb at 2.08 Å and 5 Na at 2.29 to 2.59 Å, and one Pb atom has moved 0.9 Å away from the defect's site. At a charge of 0 the defect has the trapped electron. 26% of its orbital is on one O, with 22% on one Pb and 36% in all on two more O nearby. The first O's bond to Pb, of 2.01 Å, lengthens by 0.14 Å, and its 3 bonds to Na, of 2.28 Å, shorten by between 0.01 and 0.07 Å. Farther out, one O at 3.21 Å moves most, by 0.39 Å outwards.", "Formation energy, not settled: 0.83 eV with the Fermi level in mid-gap (−0.58 eV at the valence-band top and 1.37 eV at the conduction-band bottom), under the conditions of growth that favour the defect most, with chemical potentials, counted from the elements at 0 K, of −2.99 eV for Cl and −1.71 eV for O, in equilibrium with solid Na₂PbO₃ from the Materials Project, solid Na₆PbO₅ from the Materials Project, solid NaCl from the Materials Project and solid Na₆Pb₂O₅ (structure by analogy). Where the energy is below zero, the defect would form until it had moved the Fermi level. These energies put the crystal 22 meV per atom above its competing phases of other formulas, which is within the functional's error, so it is taken as level with them, which narrows the chemical potentials' range or fixes them.", "At a charge of 0 the defect can capture a hole from the valence-band top, which frees 1.95 eV. Its luminescence isn't settled, since its levels aren't, so these numbers are only for information. The atoms then move, by 4.1 amu^½ Å in mass-weighted distance, and give 0.95 eV to phonons, so the emission peaks at 1.00 eV. Of that relaxation, 0.37 eV is the correction for the cell's size, mostly for the ions' polarisation beyond it. The motion and its forces are only those within the cell. By the forces that set off that motion, the phonons' mean energy is 54 meV, and so the Huang–Rhys factor is 18. That makes the band 0.53 eV wide at half its height in the cold, and 0.60 eV at 300 K. The two states' parabolas cross 0.26 eV up, which is the classical barrier to capture without light. Any error in HSE06's gap passes into these energies.", "At a charge of −1 at least one starting structure didn't settle, or rearranged the whole cell, and is left out.", "These further numbers aren't settled. Another state at a charge of −1 isn't counted, since the whole cell rearranged. If it is counted, then by r²SCAN's own states, at +1, 0 and −1, without the trapped one, (+1/−1) lies 0.62 eV below the conduction-band bottom.", "The remaining notes are on the crystal's structure and ground state.", "Learned potentials relaxed some other structures of this formula and put them higher, and DFT didn't calculate them, so one may still be lower."], "on_the_method": {"known_error": "Twenty donors' levels were 0.15 eV from measured ones on average, but the seven deeper than 0.1 eV were 0.4 off and the worst 1.4; formation energies were 0.5 eV off for Schottky and Frenkel pairs, nearly all in halides, and a like calculation of neutral oxygen vacancies was 0.8 eV off."}}, "run_times": {"this_property": ["Our DFT code, r²SCAN single point (18 atoms, 32 k-points): 19 s on 4 vCPUs (AMD EPYC).", "Our DFT code, HSE06 single point (18 atoms, 32 k-points): 1.8 min on 16 vCPUs (AMD EPYC).", "Our DFT code, r²SCAN single point with band energies (18 atoms, 75 k-points, bands at 4 k-points): 8 s on 16 vCPUs (AMD EPYC).", "Our DFT code, r²SCAN DFPT Γ-point phonons, permittivity and Born charges with their ground state (18 atoms, 60 k-points, further k-points of its own for the field's response): 94 s on 16 vCPUs (AMD EPYC).", "pydefect, finite-size charge corrections, 17 runs: 2 to 3 s each on 4 vCPUs, summing to 40 s.", "Its runs, timed or not, include those on the perfect crystal, and any on an element, but not those behind its hull of competing phases."]}}